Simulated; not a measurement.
{"formula": "GeSe", "space_group": "Pnma", "property": "relaxed structure and ground state", "method": {"name": "rev-vdW-DF2", "program": "VASP 6.6.1", "in_general": "The crystal is relaxed with density functional theory in VASP, a plane-wave PAW code, using rev-vdW-DF2, a nonlocal van der Waals functional, with spin. DFT starts from a learned potential's guess (PET-MAD or PET-OMat) where that lies near the starting structure, and from the starting structure too where the guess goes far. A few collinear magnetic orders are tried wherever a moment survives, and the relaxation keeps the starting symmetry unless such an order lowers it. All this is at 0 K, for perfectly ordered crystals, without zero-point energy, spin–orbit coupling or a Hubbard U. VASP gives the energies, forces and stresses, and our own optimiser moves the atoms and the cell, with the stress corrected for the finite cutoff."}, "values": {"volume_Å3_per_atom": 23.37, "density_g_per_cm3": 5.39, "formation_energy_eV_per_atom": -0.246, "band_gap_eV": 0.64, "least_direct_gap_eV": 0.88, "magnetic_order": "none"}, "structure": {"cell": {"a": 10.953, "b": 3.883, "c": 4.396}, "sites": [["Ge", "4c", 0.1223, 0.25, 0.1126], ["Se", "4c", 0.3546, 0.25, 1.0044]], "relaxed_in": "rev-vdW-DF2", "starting_structure": "a measured one from the Crystallography Open Database", "before_relaxation": {"space_group": "Pnma", "cell": {"a": 10.79, "b": 3.82, "c": 4.38}, "sites": [["Ge", "4c", 0.121, 0.25, 0.106], ["Se", "4c", 0.352, 0.25, 0.997]]}}, "measured": ["Measured at an unlisted temperature: a = 10.790 Å, b = 3.820 Å and c = 4.380 Å (Okazaki, Journal of the Physical Society of Japan 13, 1151, 1958; COD 1528768). The relaxed volume is 3.6% larger. In the measured cell, the relaxed fractional coordinates put every atom within 0.05 Å of its measured place."], "notes_on_the_results": {"notes": ["Relaxed GeSe: space group Pnma, 8 atoms in the primitive cell, 23.37 Å³ per atom, 5.39 g/cm³", "Neighbours: Ge has 3 Se (1 at 2.59 and 2 at 2.61 Å) [GeSe₃ trigonal pyramid]. Se has 3 Ge (1 at 2.59 and 2 at 2.61 Å). The shortest Ge–Ge distance is 3.45 Å.", "The strongest bonds, judged by their lengths, form layers, and the shortest contact between those is Ge–Se at 3.38 Å.", "Formation energy: −0.246 eV per atom, from Ge (space group Fd-3m) and trigonal Se (space group P3_121).", "Magnetism: no moments survive from a start with parallel spins.", "Band gap (rev-vdW-DF2): 0.64 eV, indirect, from a point near k = (0, 0, 0.35) to a point near k = (0, 0, 0.05). The least direct gap is 0.88 eV, at a point near k = (0, 0, 0.05). Here k is in the reciprocal axes of the conventional cell."]}, "run_times": {"this_calculation": ["VASP, rev-vdW-DF2 single point (8 atoms, 24 k-points, spin-polarised, light settings): 31 s on 16 vCPUs (AMD EPYC).", "The learned potential PET-OMat, finite-difference Hessian to precondition DFT's relaxation, 2 runs (8 atoms): 13 s each on 4 vCPUs (Intel Xeon).", "VASP, rev-vdW-DF2 relaxation, 2 runs (8 atoms): 3.4 min (100 k-points, 4 steps) and 12 min (60 k-points, 6 steps) on 16 vCPUs.", "VASP, rev-vdW-DF2 single point with band energies (8 atoms, 100 k-points, bands at 201 k-points): 2.2 min on 16 vCPUs (AMD EPYC).", "Together these used 5.0 vCPU-hours."]}}